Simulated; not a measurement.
{"formula": "Ni2VSn", "space_group": "C2/m", "property": "a calculation that gave no result", "of": {"calculation": "a metal's optical spectrum", "settings": {"wavelength": 633, "thickness": 10, "windows": true}}, "method": {"name": "a metal's optical spectrum, for the crystal as relaxed in r²SCAN", "program": "dft"}, "notes": ["The remaining notes are on the crystal's structure and ground state.", "r²SCAN can give a metal moments that are too large, or that the real one lacks, and can choose the wrong order."], "structure": {"cell": {"a": 7.55, "b": 4.149, "c": 7.574, "beta": 113.27}, "sites": [["Ni", "4i", 0.1224, 0, 0.3716], ["Ni", "4i", 0.3746, 0, 0.1251], ["V", "4i", 0.2513, 0, 0.7503], ["Sn", "2a", 0, 0, 0], ["Sn", "2d", 0, 0.5, 0.5]], "relaxed_in": "r²SCAN", "starting_structure": "a measured one from the Crystallography Open Database"}, "ground_state": {"method": "r²SCAN", "program": "dft", "energy_above_hull_meV_per_atom": 84, "magnetic_order": "antiferromagnetic"}, "notes_on_the_results": {"notes": ["It was stopped before it finished.", "The remaining notes are on the crystal's structure and ground state.", "The crystal's structure is within 0.1 Å of space group I4/mmm.", "The crystal's relaxation began in space group Fm-3m with 4 atoms in the primitive cell, and didn't keep that symmetry."]}, "run_times": {"this_calculation": ["r²SCAN single point with independent-particle optics, with its SCF unconverged (16 atoms, 1,024 k-points, 128 empty bands, spin-polarised): 7.1 min on 16 vCPUs (AMD EPYC).", "r²SCAN single point with independent-particle optics, unfinished (16 atoms, 1,024 k-points, 128 empty bands, spin-polarised): 5.0 h on 16 vCPUs (AMD EPYC).", "Together these used 82 vCPU-hours."]}}